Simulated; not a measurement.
{"material": "amorphous Sb₃₃Ge₁₇Te₅₀", "family": "selector and phase-change alloys", "design": {"base": "Te", "second": "Ge", "second_percent": 17, "third": "Sb", "third_percent": 33, "fourth": null, "fourth_percent": 0}, "nominal_atomic_percent": {"Ge": 17.0, "Sb": 33.0, "Te": 50.0}, "method": "One cell of this glass, which learned potentials quenched from the melt and DFT then relaxed. One cell's values scatter about the glass's. The melts were cooled under a load, which was chosen to bring six trial glasses near their measured densities. So fast a quench leaves more disorder than a real glass has, and the composition may really crystallise or unmix. The cells were relaxed in r²SCAN+rVV10 at one k-point, without spin, first by VASP and then more tightly by our DFT code, which moved this cell's atoms by up to 0.77 Å. The density, the neighbours, the spectrum and HSE06's levels are our DFT code's, of the cells as it left them. The moduli, the formation energy and any dielectric constant are VASP's, of the cells as VASP had left them. A cell counts as relaxed if no force is over 0.15 eV/Å. A learned potential proposes how the ions follow a strain or a field, and directions in which it slides are pinned. That can leave one cell's modulus a fifth too high. The moduli are Voigt's averages, an upper bound. Neighbours are counted within 0.4 Å of the sum of their covalent radii but not across four-membered rings, and their means are over the atoms. The mean bond length averages each kind of bond's median. The formation energy is from the elements' crystals and molecules, whose runs had their own cutoff and k-meshes, with no correction. The electrons' responses are plain r²SCAN's. The spectrum is our DFT code's, of independent electrons on a 2×2×2 mesh, with the empty bands raised by HSE06's shift. Tauc's line is fitted where α is 100,000 to 400,000 per cm. The index is at 1550 nm, from that spectrum alone. The index leaves out the defects' absorption, below the Tauc gap or under 0.25 eV in r²SCAN. A nearly gapless cell's index can be a fifth from the others'. In plain r²SCAN this cell's gap is 0.53 eV at Γ, but 0.39 eV on the spectrum's mesh, so a gap at Γ overstates its band gap.", "check_against_measurements": {"summary": "Against measurements on chalcogenide films and glasses, this method's mean error, and its root-mean-square error in a change, were: density 3% low and 4% (32 cases, and 1 with no value); Young's modulus 14% low and 20% (32 cases); index 7% high and 11% (18 cases); dielectric constant κ 4% high and 24% (8 cases, and 2 with no value); Tauc gap 22% low and 29% (27 cases). Over amorphous materials of all sorts, they were 1% high and 2% for 50 bond lengths, and 1% high and 13% for 53 coordination numbers. Between like materials the Tauc gap did no better than predicting no change. There were too few cases to judge dielectric constant κ. No formation energy or thermal conductivity was compared. The check didn't have our DFT code's relaxation, spectra and levels, so the errors with those are untested.", "properties": {"density": {"bar": "met", "least_change_taken_as_resolved": "10%"}, "Young's modulus": {"bar": "missed, with an error in a change of 20%, against a bar of 13% and 44% for predicting no change", "least_change_taken_as_resolved": "22%"}, "refractive index": {"bar": "missed, with an error in a change of 11%, against a bar of 3.5% and 22% for predicting no change", "least_change_taken_as_resolved": "13%"}, "mean bond length": {"bar": "missed, with an error in a change of 2.7% among films, against a bar of 2% and 22% for predicting no change", "least_change_taken_as_resolved": "4%"}, "mean coordination number": {"bar": "missed, with an error in a change of 13% (15% among films), against a bar of 10% and 69% for predicting no change", "least_change_taken_as_resolved": "17%"}}, "failed": {"Tauc gap, between like materials": "an error in a change of 29%, against a bar of 9% and 24% for predicting no change"}}, "atoms_in_the_cell": {"Ge": 17, "Sb": 32, "Te": 49}, "density_g_per_cm3": 5.79, "youngs_modulus_gpa": null, "mean_coordination": 2.837, "mean_bond_length_angstrom": 2.801, "formation_energy_ev_per_atom": 0.042, "refractive_index": 4.957, "tauc_gap_ev": 0.644, "bulk_modulus_gpa": null, "shear_modulus_gpa": null, "hse06_gap_between_levels_at_gamma_ev": 0.764, "failures": ["It gave no response to a field. As VASP had left it, its gap in r²SCAN is under 0.25 eV on the spectrum's finer mesh, which is too narrow for a finite field, and its response is left out."], "structure_from_the_learned_potential": {"cubic_cell_side_angstrom": 14.729, "positions_angstrom": {"Ge": [[13.632, 12.172, 13.701], [3.665, 2.068, 7.411], [1.728, 8.661, 5.604], [0.905, 11.671, 10.054], [11.751, 13.441, 12.61], [11.607, 7.673, 1.838], [11.747, 4.445, 8.755], [3.143, 0.612, 12.601], [7.311, 9.65, 10.324], [14.603, 1.03, 0.837], [13.97, 5.56, 5.792], [5.887, 9.421, 7.116], [1.312, 12.288, 6.025], [8.383, 0.345, 4.019], [9.644, 4.201, 12.064], [6.116, 3.508, 1.497], [13.824, 13.369, 1.19]], "Sb": [[12.988, 14.467, 4.385], [10.007, 9.509, 9.948], [6.519, 12.156, 9.527], [1.946, 10.382, 14.602], [7.561, 14.599, 6.581], [7.645, 13.247, 0.243], [9.3, 10.184, 13.875], [0.608, 6.683, 2.364], [0.381, 4.486, 13.218], [1.829, 4.342, 1.059], [6.916, 14.352, 12.365], [10.065, 3.967, 5.936], [7.946, 6.027, 5.659], [3.062, 10.133, 9.799], [8.016, 5.416, 2.798], [12.924, 13.449, 8.208], [5.877, 3.027, 10.429], [13.884, 7.863, 8.843], [3.013, 8.601, 12.393], [12.027, 3.936, 1.281], [6.051, 3.551, 5.151], [6.943, 6.378, 13.54], [10.66, 1.412, 9.184], [9.919, 8.176, 5.641], [6.608, 0.603, 1.982], [11.298, 12.405, 1.473], [3.56, 4.774, 10.745], [9.027, 7.748, 1.178], [5.773, 9.644, 2.992], [4.422, 11.596, 7.557], [4.346, 13.605, 2.716], [13.909, 9.504, 14.203]], "Te": [[1.736, 2.684, 11.407], [8.392, 10.277, 6.919], [5.948, 12.163, 4.652], [5.718, 6.781, 1.727], [9.596, 12.16, 11.646], [14.554, 2.972, 2.71], [1.348, 14.682, 4.655], [9.212, 4.273, 14.618], [10.736, 7.071, 8.322], [4.824, 12.394, 11.781], [2.462, 0.976, 0.484], [9.958, 13.477, 8.422], [1.265, 13.681, 8.414], [13.182, 10.855, 9.738], [1.83, 5.966, 4.919], [5.831, 7.816, 9.183], [5.113, 7.912, 5.184], [10.637, 0.056, 14.648], [9.796, 2.49, 3.521], [13.095, 9.75, 2.397], [13.675, 8.306, 5.98], [2.07, 7.944, 8.273], [8.64, 9.743, 3.104], [6.619, 9.312, 12.912], [2.687, 8.541, 1.906], [8.248, 2.487, 7.614], [7.852, 5.613, 10.813], [5.021, 0.827, 5.481], [4.634, 4.515, 7.459], [1.018, 12.227, 2.477], [12.956, 0.255, 10.796], [5.025, 11.953, 0.543], [10.689, 8.242, 12.388], [1.176, 2.057, 6.665], [12.044, 4.903, 11.349], [13.257, 2.348, 13.694], [12.567, 1.402, 6.597], [13.3, 11.938, 5.611], [11.766, 5.836, 3.699], [4.101, 5.59, 13.436], [1.081, 12.857, 12.424], [12.873, 6.305, 14.692], [0.403, 7.864, 11.828], [10.191, 13.146, 4.04], [4.353, 0.701, 9.5], [9.265, 1.663, 11.654], [4.032, 3.414, 3.172], [14.427, 4.953, 8.525], [5.521, 2.014, 13.185]]}}, "structure_relaxed_by_dft": {"cubic_cell_side_angstrom": 14.834, "positions_angstrom": {"Ge": [[13.879, 12.369, 13.868], [3.72, 2.148, 7.467], [1.617, 8.554, 5.805], [0.985, 11.73, 10.179], [11.959, 13.595, 12.744], [11.706, 7.863, 1.774], [11.629, 4.547, 8.841], [2.999, 0.656, 12.551], [7.162, 9.739, 10.332], [14.595, 1.028, 0.829], [13.86, 5.527, 5.888], [5.821, 9.486, 7.078], [1.284, 12.21, 6.22], [8.711, 0.288, 3.92], [9.678, 4.027, 12.179], [7.524, 3.476, 2.873], [13.966, 13.498, 1.271]], "Sb": [[13.197, 14.455, 4.537], [9.842, 9.81, 9.893], [6.386, 12.226, 9.516], [2.142, 9.995, 14.683], [7.455, 14.833, 6.33], [7.69, 12.969, 0.198], [10.848, 10.305, 13.95], [0.497, 6.542, 2.582], [0.623, 4.562, 13.64], [1.742, 4.142, 1.495], [6.97, 14.258, 12.507], [10.072, 4.181, 5.882], [7.86, 6.16, 5.547], [3.082, 10.068, 9.946], [8.37, 6.131, 2.732], [12.96, 13.496, 8.423], [5.913, 2.851, 10.627], [13.926, 7.871, 9.08], [2.796, 8.015, 12.566], [11.937, 4.023, 1.193], [5.345, 4.112, 4.484], [7.924, 7.077, 13.492], [10.501, 1.462, 9.042], [9.843, 8.279, 5.853], [7.208, 0.576, 1.7], [11.394, 12.55, 1.518], [3.701, 4.735, 10.884], [9.222, 8.665, 0.947], [5.541, 9.7, 2.724], [4.235, 11.541, 7.712], [4.746, 14.144, 2.678], [14.059, 9.708, 14.319]], "Te": [[1.615, 2.857, 11.428], [8.266, 10.466, 6.836], [5.949, 12.551, 4.712], [5.992, 7.104, 1.442], [9.824, 12.143, 12.002], [14.447, 2.658, 2.891], [1.465, 14.524, 4.745], [9.272, 4.038, 14.743], [10.522, 7.242, 8.49], [4.805, 12.515, 11.865], [2.318, 0.942, 0.36], [9.912, 13.58, 8.461], [1.187, 13.769, 8.536], [13.416, 10.775, 10.039], [1.682, 5.809, 5.128], [6.092, 7.754, 8.992], [4.995, 8.053, 5.117], [10.662, 0.035, 14.732], [10.443, 2.251, 3.816], [13.362, 9.876, 2.297], [13.672, 8.276, 6.111], [1.959, 7.886, 8.516], [8.264, 10.432, 2.901], [6.479, 9.414, 12.836], [2.445, 8.589, 2.257], [8.269, 2.636, 7.517], [7.809, 5.46, 11.01], [5.107, 1.394, 5.301], [4.138, 4.65, 7.946], [1.069, 12.316, 2.511], [12.999, 0.324, 10.924], [4.958, 12.215, 0.584], [10.57, 8.121, 12.116], [1.297, 1.946, 6.658], [12.084, 4.71, 11.438], [13.318, 2.446, 13.835], [12.752, 1.205, 6.788], [13.393, 11.903, 5.784], [11.683, 6.06, 3.655], [3.488, 5.63, 13.977], [1.271, 12.861, 12.574], [12.833, 6.415, 14.689], [0.134, 7.378, 11.912], [10.445, 13.123, 4.167], [4.439, 0.608, 9.417], [9.179, 1.553, 11.588], [5.082, 3.519, 1.773], [14.295, 4.881, 8.542], [5.522, 1.812, 13.306]]}}, "structure_as_vasp_had_left_it": {"cubic_cell_side_angstrom": 14.838, "positions_angstrom": {"Ge": [[13.834, 12.368, 13.906], [3.733, 2.137, 7.458], [1.876, 8.514, 5.711], [0.923, 11.737, 10.119], [11.913, 13.567, 12.755], [11.76, 7.793, 1.869], [11.631, 4.66, 8.675], [3.002, 0.653, 12.614], [7.123, 9.875, 10.438], [14.608, 1.088, 0.902], [14.099, 5.544, 5.766], [5.871, 9.529, 7.149], [1.216, 12.3, 6.13], [8.49, 0.226, 3.919], [9.6, 4.039, 12.094], [7.49, 3.379, 2.439], [13.907, 13.552, 1.3]], "Sb": [[13.099, 14.597, 4.478], [9.812, 9.943, 10.064], [6.328, 12.362, 9.58], [2.161, 10.188, 14.667], [7.437, 14.716, 6.416], [7.657, 13.064, 0.26], [10.834, 10.226, 14.094], [0.716, 6.581, 2.336], [0.175, 4.586, 13.227], [1.925, 4.384, 0.788], [6.865, 14.321, 12.554], [10.164, 4.056, 5.931], [8.032, 6.145, 5.795], [3.026, 10.06, 9.926], [8.372, 6.023, 2.9], [12.932, 13.495, 8.379], [5.764, 3.032, 10.547], [14.06, 7.863, 8.946], [3.069, 8.176, 12.599], [11.996, 3.951, 1.3], [5.916, 3.836, 4.665], [7.924, 7.026, 13.438], [10.515, 1.388, 9.11], [9.99, 8.279, 5.927], [6.785, 0.52, 1.805], [11.338, 12.571, 1.523], [3.516, 4.845, 10.934], [9.236, 8.443, 1.04], [5.646, 9.612, 2.854], [4.25, 11.586, 7.714], [4.486, 13.825, 2.782], [14.077, 9.694, 14.321]], "Te": [[1.579, 2.797, 11.391], [8.34, 10.45, 6.91], [5.949, 12.376, 4.787], [6.009, 6.982, 1.62], [9.72, 12.099, 12.188], [14.416, 2.849, 2.84], [1.374, 14.657, 4.707], [9.218, 4.174, 14.643], [10.791, 7.373, 8.568], [4.7, 12.57, 11.907], [2.314, 0.923, 0.425], [9.925, 13.514, 8.53], [1.163, 13.802, 8.501], [13.334, 10.824, 9.915], [1.913, 5.799, 4.909], [6.058, 7.87, 9.133], [5.086, 7.981, 5.253], [10.576, 0.032, 14.741], [10.045, 2.33, 3.616], [13.384, 9.858, 2.316], [13.844, 8.282, 6.044], [2.142, 7.802, 8.433], [8.409, 10.267, 2.973], [6.532, 9.496, 12.95], [2.552, 8.737, 2.223], [8.273, 2.552, 7.514], [7.81, 5.531, 10.857], [5.103, 1.178, 5.348], [4.445, 4.57, 7.926], [0.996, 12.307, 2.512], [12.966, 0.293, 10.93], [4.985, 12.03, 0.613], [10.536, 8.085, 12.186], [1.289, 2.025, 6.632], [12.019, 4.656, 11.311], [13.234, 2.353, 13.868], [12.648, 1.317, 6.743], [13.319, 12.008, 5.723], [11.852, 5.953, 3.735], [3.876, 5.631, 13.846], [1.197, 12.852, 12.536], [12.805, 6.345, 14.729], [0.399, 7.492, 11.951], [10.359, 13.183, 4.146], [4.344, 0.662, 9.492], [9.055, 1.554, 11.559], [4.598, 3.503, 2.25], [14.358, 4.928, 8.506], [5.463, 1.86, 13.351]]}}, "notes_on_the_results": {"why_null": "Values of youngs_modulus_gpa, bulk_modulus_gpa and shear_modulus_gpa that aren't known to be sound are left out."}, "run_times": ["melt and quench on a learned NEP in LAMMPS, and an anneal on PET-MAD-S 1.6, 6 runs (98 to 102 atoms): 854 to 1,156 s each on 4 vCPUs (AMD EPYC).", "r²SCAN+rVV10 relaxation in our DFT code, 6 runs (98 to 102 atoms): 74 to 267 s each on 8 vCPUs (AMD EPYC, Intel Xeon).", "r²SCAN optical spectrum and HSE06 levels in our DFT code, 6 runs (98 to 102 atoms): 118 to 210 s each on 16 vCPUs (AMD EPYC, Intel Xeon)."]}